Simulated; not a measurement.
{"formula": "InTi5Se2S6", "space_group": "C2/m", "property": "relaxed structure and formation energy", "method": {"name": "r²SCAN", "program": "dft", "known_error": "On compounds other than oxides and halides in our tests, it missed measured formation enthalpies by 0.06 eV per atom and volumes by 1.6% on average. Its competing phases and elements may have used any of our builds. Put on one zero, their energies agreed within 0.13 meV per atom in nine of ten, but about one magnetic run in fifty ended in another state."}, "notes": ["A learned potential took the relaxation's first steps, and DFT finished it. No distortion of lower symmetry was looked for, except any that an order of spins or orbitals brings, so the crystal may be unstable against one.", "The hull is built from a list of measured and predicted phases of these elements, in the same method. Most of those were relaxed by a learned potential and then loosely by DFT, which in a few left the potential's cell as it was.", "In our tests the cohesive energies of 22 transition metals missed by 0.4 eV per atom on average, and a compound carries its elements' errors in proportion.", "The states at the Fermi level are averaged over about 0.1 eV.", "A label such as Ti1 counts that element's sites, in the structure's order.", "Our list of phases has no other structure of this formula, so none was compared.", "Without a U, r²SCAN can turn an insulating sulfide or selenide with moments into a metal, as r²SCAN did GaV₄S₈ in our tests, though most such metals had no gap in HSE06 either.", "r²SCAN can give a metal moments that are too large, or that the real one lacks, and can choose the wrong order."], "caution": "Some of these results are doubtful; see the notes after them.", "structure": {"cell": {"a": 17.992, "b": 3.475, "c": 8.992, "beta": 105.57}, "sites": [["In", "2a", 0, 0, 0], ["Ti", "2d", 0, 0.5, 0.5], ["Ti", "4i", 0.1662, 0, 0.4928], ["Ti", "4i", 0.2074, 0, 0.8494], ["Se", "4i", 0.4153, 0, 0.6882], ["S", "4i", 0.078, 0, 0.6572], ["S", "4i", 0.2581, 0, 0.3319], ["S", "4i", 0.3372, 0, 0.0092]], "relaxed_in": "r²SCAN", "before_relaxation": {"source": "a calculated one, made by putting other elements into a structure from the Materials Project or the Crystallography Open Database and relaxing it with the learned potential PET-OMat", "space_group": "C2/m", "cell": {"a": 17.953, "b": 3.448, "c": 8.977, "beta": 105.16}, "sites": [["In", "2a", 0, 0, 0], ["Ti", "2d", 0, 0.5, 0.5], ["Ti", "4i", 0.1651, 0, 0.4969], ["Ti", "4i", 0.2084, 0, 0.8492], ["Se", "4i", 0.4146, 0, 0.6886], ["S", "4i", 0.0775, 0, 0.6629], ["S", "4i", 0.257, 0, 0.3294], ["S", "4i", 0.3381, 0, 0.008]]}}, "values": {"formation_energy_eV_per_atom": -1.445, "energy_above_hull_meV_per_atom": 38, "cohesive_energy_eV_per_atom": 4.92, "band_gap_eV": 0.0, "states_at_fermi_level_per_eV_per_atom": 0.37, "unenhanced_sommerfeld_coefficient_mJ_per_K2_per_mol_of_atoms": 0.87, "density_g_per_cm3": 4.32, "volume_Å3_per_atom": 19.34, "magnetic_order": "antiferromagnetic", "kind_of_order_is_decided_in_this_method": false, "net_moment_μB_per_formula_unit": 0.0, "dimensions_of_bonding": 3, "is_polar": false, "nearest_neighbours_Å": {"Ti–S": 2.39, "Ti–Se": 2.56, "In–Se": 3.3}, "neighbours": {"In": "4 Se at 3.30 Å and 2 In at 3.48 Å", "Ti1": "4 S at 2.43 Å and 2 Se at 2.56 Å [TiS₄Se₂ octahedron]", "Ti2": "4 S (1 at 2.44, 1 at 2.47 and 2 at 2.49 Å), 2 Se at 2.56 Å and 1 Ti at 3.09 Å [TiS₄Se₂ octahedron, angles 86 to 93°]", "Ti3": "6 S at 2.39 to 2.57 Å and 3 Ti (1 at 3.09 and 2 at 3.24 Å) [TiS₆ octahedron, angles 84 to 95°]", "Se": "3 Ti at 2.56 Å and 2 In at 3.30 Å", "S1": "4 Ti (2 at 2.43, 1 at 2.44 and 1 at 2.50 Å)", "S2": "5 Ti (1 at 2.47, 2 at 2.49 and 2 at 2.57 Å)", "S3": "3 Ti (1 at 2.39 and 2 at 2.41 Å)"}, "shortest_distances_of_other_pairs_Å": {"In–S": 3.43}, "lowest_mixture_of_other_formulas": [{"formula": "Ti3S4", "space_group": "P6_3/m", "share_of_atoms": 0.75, "formation_energy_eV_per_atom": -1.663, "structure_is_by_analogy": true}, {"formula": "InSe", "space_group": "P6_3/mmc", "share_of_atoms": 0.143, "formation_energy_eV_per_atom": -0.682, "structure_is_from": "the Materials Project"}, {"formula": "TiSe2", "space_group": "P-3m1", "share_of_atoms": 0.107, "formation_energy_eV_per_atom": -1.297, "structure_is_from": "the Materials Project"}], "energy_above_that_mixture_meV_per_atom": 38}, "notes_on_the_results": {"notes": ["Through its 4 Se, In shares edges with 2 In and 2 Ti, and corners with 8 Ti. Through its 2 Se and 4 S, Ti1 shares edges with 6 Ti, and corners with 4 In and 4 Ti (Ti–S–Ti 133°). Through its 2 Se and 4 S, Ti2 shares a face with 1 Ti, edges with 1 In and 6 Ti, and corners with 2 In and 4 Ti (Ti–S–Ti 133 to 134°). Through its 6 S, Ti3 shares a face with 1 Ti, edges with 4 Ti, and corners with 6 Ti (Ti–S–Ti 133 to 134°).", "The formation energy is relative to tetragonal In, ω-Ti (lower in r²SCAN than its usual form), trigonal Se and orthorhombic S₈.", "The magnetic order is undecided, since the lowest states are too close to rank with confidence."]}, "run_times": {"relaxation_and_ground_state": ["The learned potential PET-MAD, first guess at the structure, which DFT may not use (14 atoms): 13 s on 4 vCPUs (AMD EPYC).", "r²SCAN single point, 5 runs: from 10 s (14 atoms, 144 k-points, light settings) to 2.4 min (28 atoms, 75 k-points, spin-polarised, light settings) on 4 vCPUs, summing to 3.7 min.", "r²SCAN single point, 3 runs (14 atoms, spin-polarised, light settings): from 6 s to 10 s (both of those: 144 k-points) on 16 vCPUs (AMD EPYC), summing to 25 s.", "r²SCAN single point (28 atoms, 75 k-points, spin-polarised, light settings): 3 s on one H100 GPU.", "r²SCAN relaxation (14 atoms, 192 k-points, spin-polarised, 7 steps): 2.5 min on 4 vCPUs (Intel Xeon 6975P-C).", "r²SCAN relaxation, 2 runs (14 atoms, spin-polarised, 2 steps): 31 s (405 k-points) and 34 s (450 k-points) on 16 vCPUs (AMD EPYC).", "r²SCAN relaxation (28 atoms, 225 k-points, spin-polarised, 4 steps): 7 s on one H100 GPU.", "r²SCAN single point, 3 runs (spin-polarised, light settings): from 30 s to 64 s (both of those: 28 atoms, 72 k-points) on 16 vCPUs, summing to 2.2 min.", "r²SCAN single point, 7 runs (28 atoms, spin-polarised, light settings): from 95 s (72 k-points) to 11 min (75 k-points) on 4 vCPUs, summing to 41 min.", "r²SCAN single point with band energies (28 atoms, 225 k-points, bands at 131 k-points, spin-polarised): 6 s on one H100 GPU.", "Together these used 4.2 vCPU-hours and 16 s of an H100."]}}